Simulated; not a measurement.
{"formula": "Cu2Al2Se3S", "space_group": "C2", "property": "point defect", "of": {"defect": "Si on Al's site"}, "method": {"name": "HSE06 supercell at one k-point, with the atoms held where r²SCAN left them after a search in PBEsol, and corrected for its size", "program": "VASP 6.6.1, with our DFT code for the band gap and the permittivities, and pydefect 0.10.1 for the correction", "known_error": "Twenty donors' levels were 0.13 eV from measured ones on average, but the eight deeper than 0.1 eV were 0.3 off and the worst 1.2."}, "notes": ["Charges from +1 to −3 were calculated, in a supercell of 48 atoms whose images lie 10.3 Å apart. There, at one mean-value k-point, away from Γ, VASP relaxed 19 defect structures with PBEsol, and then, with r²SCAN, the best at each charge that the defect held. A relaxation stops, often at its first step in the second functional, once it is predicted to gain under 4 meV more in the first or 8 meV in the second, and that gain is counted. One that runs out of steps may have up to 50 meV left. The size correction (after Kumagai and Oba) uses a static permittivity of 8.5 to 8.9 by axis.", "Only the nearest neighbours are listed, so longer bonds may be left out.", "The remaining notes are on the crystal's structure and ground state.", "r²SCAN puts Cu's and Ag's filled d levels too high, so such a compound's gap is typically 0.6 to 1.1 eV too narrow, and can close."], "caution": "Some of these results are doubtful; see the notes after them.", "structure": {"cell": {"a": 12.183, "b": 5.52, "c": 5.516, "beta": 116.53}, "sites": [["Cu", "4c", 0.1179, 0, 0.8519], ["Al", "4c", 0.1227, 0.4793, 0.3787], ["Se", "2a", 0, 0.7332, 0], ["Se", "4c", 0.2502, 0.7341, 0.7502], ["S", "2b", 0, 0.2471, 0.5]], "relaxed_in": "r²SCAN", "starting_structure": "a calculated one from the Open Quantum Materials Database"}, "values": {"host_band_gap_eV": 2.46, "stable_charges": [1, -1], "transition_levels": [{"charges": "+1/-1", "above_valence_band_eV": 1.91, "below_conduction_band_eV": 0.55}]}, "ground_state": {"method": "r²SCAN", "program": "our DFT code", "energy_above_hull_meV_per_atom": 4, "magnetic_order": "none"}, "notes_on_the_results": {"notes": ["VASP then ran HSE06 on three of the defect's structures and on the perfect cell, with the atoms held. Those are the states that were stable in r²SCAN or might become so, and the hybrid hasn't tested any other charge. The valence-band top is the perfect cell's highest level, moved by r²SCAN's step from its k-point to the true top, and the gap of 2.5 eV is HSE06's by our DFT code.", "As the Fermi level rises through the gap, the defect's charge goes from +1 to −1. (+1/−1) lies 1.91 eV above the valence-band top and 0.55 eV below the conduction-band bottom. It takes more than one electron at once (negative U), and there the charge 0 lies 0.10 eV higher.", "Counting from the valence-band top, the study from r²SCAN's energies, in the same gap, has (+1/−1) at 1.91 eV.", "At a charge of +1, it has 1 S at 2.19 Å and 3 Se at 2.32 Å, where Al had 1 S at 2.28 Å and 3 Se at 2.40 Å. At a charge of −1, it has 1 S at 2.37 Å, 2 Se at 2.43 Å, 2 Cu at 2.65 Å and 1 Al at 2.75 Å, where Al had 1 S at 2.28 Å and 3 Se at 2.40 Å (of which 1 Se is now 3.78 Å away), and lies 1.5 Å off the site.", "HSE06 often makes so wide a gap too narrow, by a few tenths of an eV or, in the widest, by over 2 eV, so levels may lie further from one edge or both than is given, and one just inside the true gap may be missed."]}, "run_times": {"this_property": ["Our DFT code, r²SCAN single point (8 atoms, 60 k-points): 9 s on 4 vCPUs (Intel Xeon).", "Our DFT code, HSE06 single point with band energies (8 atoms, 60 k-points, bands at 2 k-points): 64 s on 16 vCPUs (AMD EPYC).", "Our DFT code, r²SCAN single point with band energies (8 atoms, 135 k-points, bands at 4 k-points): 18 s on 4 vCPUs (Intel Xeon 6975P-C).", "Our DFT code, r²SCAN DFPT Γ-point phonons, permittivity and Born charges with their ground state (8 atoms, 96 k-points, further k-points of its own for the field's response): 1.9 min on 4 vCPUs (AMD EPYC 9R45).", "pydefect, finite-size charge corrections, 30 runs: 2 to 3 s each on 4 vCPUs (AMD EPYC), summing to 65 s.", "Its runs, timed or not, include those on the perfect crystal, and the semilocal search for the defect's structures."]}}